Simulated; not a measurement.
{"formula": "MoRhPd", "space_group": "I4mm", "property": "relaxed structure and formation energy", "method": {"name": "r²SCAN", "program": "dft", "known_error": "On alloys and other crystals with few anions or none in our tests, it missed measured formation enthalpies by 0.05 eV per atom and volumes by 1.5% on average. Its competing phases and elements may have used any of our builds. Put on one zero, their energies agreed within 0.13 meV per atom in nine of ten, but about one magnetic run in fifty ended in another state."}, "notes": ["A learned potential took the relaxation's first steps, and DFT finished it. No distortion of lower symmetry was looked for, except any that an order of spins or orbitals brings, so the crystal may be unstable against one.", "The hull is built from a list of measured and predicted phases of these elements, in the same method. Most of those were relaxed by a learned potential and then loosely by DFT, which in a few left the potential's cell as it was.", "In our tests the cohesive energies of 22 transition metals missed by 0.4 eV per atom on average, and a compound carries its elements' errors in proportion.", "The states at the Fermi level are averaged over about 0.1 eV.", "The formation energy is relative to bcc Mo, fcc Rh and fcc Pd (ferromagnetic in r²SCAN, unlike the real metal; the moments lower that metal by about 10 meV per Pd atom).", "Our list of phases has no other structure of this formula, so none was compared."], "structure": {"cell": {"a": 2.742, "c": 11.681}, "sites": [["Mo", "2a", 0, 0, 0], ["Rh", "2a", 0, 0, 0.345], ["Pd", "2a", 0, 0, 0.669]], "relaxed_in": "r²SCAN", "before_relaxation": {"source": "a calculated one from the Alexandria database", "space_group": "I4mm", "cell": {"a": 2.761, "c": 11.825}, "sites": [["Mo", "2a", 0, 0, 0], ["Rh", "2a", 0, 0, 0.3443], ["Pd", "2a", 0, 0, 0.6684]]}}, "values": {"formation_energy_eV_per_atom": -0.104, "energy_above_hull_meV_per_atom": 63, "cohesive_energy_eV_per_atom": 5.16, "band_gap_eV": 0.0, "states_at_fermi_level_per_eV_per_atom": 0.9, "unenhanced_sommerfeld_coefficient_mJ_per_K2_per_mol_of_atoms": 2.12, "density_g_per_cm3": 11.54, "volume_Å3_per_atom": 14.64, "magnetic_order": "none", "dimensions_of_bonding": 3, "is_polar": true, "nearest_neighbours_Å": {"Mo–Rh": 2.65, "Pd–Pd": 2.74}, "neighbours": {"Mo": "4 Rh at 2.65 Å, 4 Mo at 2.74 Å and 4 Pd at 2.77 Å [cuboctahedron]", "Rh": "4 Mo at 2.65 Å, 4 Rh at 2.74 Å and 4 Pd at 2.83 Å [cuboctahedron]", "Pd": "4 Pd at 2.74 Å, 4 Mo at 2.77 Å and 4 Rh at 2.83 Å [cuboctahedron]"}, "lowest_mixture_of_other_formulas": [{"formula": "MoPd2", "space_group": "Immm", "share_of_atoms": 0.5, "formation_energy_eV_per_atom": -0.079, "structure_is_from": "the Materials Project"}, {"formula": "MoRh2", "space_group": "Pnma", "share_of_atoms": 0.5, "formation_energy_eV_per_atom": -0.256, "structure_is_from": "Alexandria"}], "energy_above_that_mixture_meV_per_atom": 63}, "notes_on_the_results": {"notes": ["No lower state came from starting with parallel or opposed spins."]}, "run_times": {"relaxation_and_ground_state": ["The learned potential PET-MAD, first guess at the structure, which DFT may not use (3 atoms): 15 s on 4 vCPUs (Intel Xeon).", "r²SCAN single point, 13 runs: from 7 s (3 atoms, 243 k-points, spin-polarised) to 29 s (6 atoms, 400 k-points, spin-polarised, light settings) on 4 vCPUs (AMD EPYC), summing to 3.0 min.", "r²SCAN relaxation (3 atoms, 800 k-points, 5 steps): 15 s on 4 vCPUs (AMD EPYC).", "r²SCAN relaxation (3 atoms, 4,608 k-points, 5 steps): 15 s on 16 vCPUs (AMD EPYC).", "r²SCAN single point with band energies (3 atoms, 1,125 k-points, bands at 387 k-points): 13 s on 4 vCPUs (AMD EPYC).", "Together these used 19 vCPU-minutes."]}}